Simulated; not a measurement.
{"formula": "C4H10N8O8", "space_group": "P2_1/c", "property": "band gap", "method": {"name": "HSE06, without phonons or spin–orbit coupling, but for the values that name the coupling", "program": "dft", "known_error": "In our tests on crystals of molecules or rare-gas atoms, HSE06's gap was 2 to 4.6 eV narrower than our G₀W₀'s and 3.8 narrower than one measured band gap, though 0.3 above one edge of absorption."}, "structure": {"cell": {"a": 7.597, "b": 6.284, "c": 12.989, "beta": 122.88}, "sites": [["C", "4e", 0.074, 0.0972, 0.0172], ["C", "4e", 0.2765, 0.0342, 0.025], ["H", "4e", 0.0069, 0.7216, 0.5516], ["H", "4e", 0.2336, 0.1034, 0.2161], ["H", "4e", 0.2374, 0.5454, 0.441], ["H", "4e", 0.3378, 0.1691, 0.4675], ["H", "4e", 0.3725, 0.5723, 0.6018], ["O", "4e", 0.0786, 0.1183, 0.7535], ["O", "4e", 0.1195, 0.5767, 0.9452], ["O", "4e", 0.3967, 0.7005, 0.2618], ["O", "4e", 0.4065, 0.511, 0.8582], ["N", "4e", 0.0248, 0.1632, 0.6478], ["N", "4e", 0.1345, 0.1836, 0.1353], ["N", "4e", 0.3984, 0.2186, 0.0349], ["N", "4e", 0.464, 0.695, 0.8558]], "relaxed_in": "r²SCAN+rVV10", "starting_structure": "a measured one from the Crystallography Open Database"}, "values": {"band_gap_eV": 4.75, "gap_type": "direct", "valence_top_at": "Γ", "conduction_bottom_at": "Γ", "least_direct_gap_eV": 4.75, "band_gap_with_spin_orbit_eV": 4.75}, "ground_state": {"method": "r²SCAN+rVV10", "program": "dft", "energy_above_hull_meV_per_atom": 599, "band_gap_eV": 3.65, "magnetic_order": "none"}, "notes_on_the_results": {"notes": ["Spin–orbit coupling doesn't change the gap in r²SCAN on this structure, and so is taken not to change HSE06's.", "The remaining notes are on the crystal's structure and ground state.", "Its volume ends 6% smaller than in the measured structure from which it began. The calculation leaves out thermal and zero-point expansion."]}, "run_times": {"this_property": ["HSE06 single point with band energies (60 atoms, 12 k-points, bands at 7 k-points): 36 s on 16 vCPUs (Intel Xeon).", "r²SCAN single point, 2 runs (60 atoms): 6 s (18 k-points) and 23 s (72 k-points) on 16 vCPUs (Intel Xeon).", "r²SCAN single point with band energies, 2 runs (60 atoms, 18 k-points): 5 s (bands at 20 k-points) and 31 s (bands at 72 k-points) on 16 vCPUs.", "r²SCAN+SOC single point with band energies (60 atoms, 18 k-points, with a search for the band edges over many further k-points): 15 s on 16 vCPUs (AMD EPYC).", "Together these used 31 vCPU-minutes.", "Of these, the runs added for a study of the band edges with spin–orbit coupling (methods run: r²SCAN, r²SCAN+SOC) used 21 vCPU-minutes.", "A calculation may also rest on runs that weren't added for it."]}}